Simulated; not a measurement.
{"formula": "KPd2S3", "space_group": "R-3m", "property": "effective masses", "method": {"name": "r²SCAN without spin–orbit coupling or phonons, as the bare bands' conductivity masses, averaged over each edge's carriers at 300 K", "program": "The DFT code and BoltzTraP2 26.3.1", "known_error": "In our tests against HSE06 with spin–orbit coupling, r²SCAN's mean masses were 8% off for the electrons of 12 semiconductors and 13% off for the holes of nine, which were mostly too light."}, "notes": ["A carrier's mass is the harmonic mean over directions.", "The distance to the next band is the least at one k-point, among the states within 0.1 eV of the edge.", "Coordinates of k are in the reciprocal axes of the conventional cell.", "The remaining notes are on the crystal's structure and ground state.", "The gap in r²SCAN is typically 20 to 30% too narrow, by our tests."], "caution": "Some of these results are doubtful; see the notes after them.", "values": {"electron_mass_mₑ": 0.49, "electron_masses_by_direction_mₑ": {"in the ab plane": 0.4, "along c": 0.95}, "electron_density_of_states_mass_mₑ": 1.1, "effective_density_of_conduction_states_at_300_K_per_cm3": 3e+19, "conduction_bottom_at": "zone-boundary point k = (0, 0.5, 1)", "distance_to_the_next_conduction_band_eV": 0.4, "hole_mass_mₑ": 2.6, "hole_masses_by_direction_mₑ": {"in the ab plane": 2.3, "along c": 3.6}, "hole_density_of_states_mass_mₑ": 9.1, "effective_density_of_valence_states_at_300_K_per_cm3": 6.9e+20, "valence_top_at": "near k = (0.22, 0.26, 1.39)", "distance_to_the_next_valence_band_eV": 0.01}, "structure": {"cell": {"a": 6.988, "c": 19.465}, "sites": [["K", "6c", 0, 0, 0.1937], ["Pd", "3a", 0, 0, 0], ["Pd", "9e", 0.5, 0, 0], ["S", "18h", 0.1634, 0.8366, 0.6036]], "relaxed_in": "r²SCAN", "starting_structure": "a calculated one, made by putting other elements into a structure from the Materials Project or the Crystallography Open Database and relaxing it with the learned potential PET-OMat"}, "ground_state": {"method": "r²SCAN", "program": "dft", "energy_above_hull_meV_per_atom": 0, "magnetic_order": "none"}, "notes_on_the_results": {"notes": ["HSE06 puts the valence top at zone-boundary point k = (0, 0.5, 1), so the holes' masses may differ from these."]}, "run_times": {"this_property": ["r²SCAN single point with band energies, 2 runs (12 atoms, 50 k-points): 4 s (bands at 1 k-point) and 7 s (bands at 32 k-points) on 4 vCPUs (AMD EPYC).", "r²SCAN single point with band energies, 5 runs (12 atoms, 50 k-points): from 7 s (bands at 259 k-points) to 10 s (bands at 320 k-points) on 16 vCPUs, summing to 44 s.", "BoltzTraP2, band interpolation and Boltzmann transport (12 atoms, 8 bands, 628 irreducible k-points): 17 s on 4 vCPUs (AMD EPYC).", "Together these used 14 vCPU-minutes."]}}